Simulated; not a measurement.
{"formula": "NbNi9As2", "space_group": "P4/mmm", "property": "magnetic ground state among collinear orders", "method": {"name": "r²SCAN", "program": "dft", "known_error": "On metals of V to Ni other than oxides and halides in our tests, it told rightly whether a magnet has a net moment or is an antiferromagnet in 82 of 96, made strong magnets' net moments 14% too large on average, and gave moments to 13 of 22 that have no magnetic order. Its competing phases and elements may have used any of our builds. Put on one zero, their energies agreed within 0.13 meV per atom in nine of ten, but about one magnetic run in fifty ended in another state."}, "notes": ["The moments are spins alone, and a site's is that within a sphere whose radius is about 0.4 of its atom's shortest bond.", "A label such as Ni2 counts that element's sites, in the structure's order.", "The polarisation is averaged over about 0.1 eV.", "Moments that are too large can reverse the polarisation's sign, as they do in iron.", "In our tests r²SCAN made most magnetic metals' net moments too large, a few by over half. A weak moment can be several times too large, and even a large one may not be real."], "caution": "Some of these results are doubtful; see the notes after them.", "structure": {"cell": {"a": 3.578, "c": 10.825}, "sites": [["Nb", "1a", 0, 0, 0], ["Ni", "1c", 0.5, 0.5, 0], ["Ni", "2e", 0, 0.5, 0.5], ["Ni", "2h", 0.5, 0.5, 0.3347], ["Ni", "4i", 0, 0.5, 0.1681], ["As", "2g", 0, 0, 0.3377]], "relaxed_in": "r²SCAN", "starting_structure": "a calculated one from the Alexandria database"}, "values": {"magnetic_order": "ferromagnetic", "kind_of_order_is_decided_in_this_method": false, "net_moment_μB_per_formula_unit": 1.94, "magnetisation_T": 0.16, "site_moments_μB": {"Ni2": 0.48, "Ni3": 0.34, "Ni4": 0.06, "As": 0.06}, "spin_polarisation_at_fermi_level_percent": 11, "list_of_orders": [{"order": "spins opposed in none of the Ni2–Ni2 pairs at 2.53 Å and all of the Ni3–Ni3 pairs at 7.25 Å", "energy_meV_per_magnetic_atom": 0.0}, {"order": "parallel spins", "energy_meV_per_magnetic_atom": 0}, {"order": "spins opposed in half of the Ni2–Ni2 pairs at 2.53 Å (0.2 μB on only half of the Ni)", "energy_meV_per_magnetic_atom": 15.2}]}, "ground_state": {"method": "r²SCAN", "program": "dft", "energy_above_hull_meV_per_atom": 65}, "notes_on_the_results": {"notes": ["By their coarse meshes of k-points, the list's energies can be several meV off.", "The magnetic order is undecided, since the lowest states are too close to rank with confidence. One of them has opposed spins and no net moment, and the values are for another. DFT often gives a metal weak moments that the real one lacks, so this one's may not be real.", "This is the lowest state found from 14 collinear starts. The list's distances and energies, per magnetic atom, are from rougher runs with fewer k-points, on the structure relaxed from parallel spins. With the full k-points, and relaxed only where that promised a gain, the best other state lies 0.1 meV per magnetic atom higher. The list leaves out the state without moments, which lies at +15.9. The atoms that count as magnetic here are 4/9 of the Ni."]}}